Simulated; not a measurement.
{"formula": "ScTi2Ir3", "space_group": "P4/mmm", "property": "electric field gradients and quadrupole couplings", "method": {"name": "r²SCAN", "program": "dft", "known_error": "These runs use's own PAW data, which differ from the ground state's."}, "notes": ["The gradients are for atoms at rest. Vzz is the tensor's principal value of largest size. A coupling is the size of eQVzz/h, for the isotope's tabulated quadrupole moment Q (Stone, IAEA, INDC(NDS)-0833, 2021). A site's number counts its element's sites in the structure's order.", "Spin–orbit coupling is left out, which can move the gradients at and beside Ir. In our tests it moved some heavy elements' by next to nothing, and Bi's in Bi₂Se₃ by over half."], "caution": "Some of these results are doubtful; see the notes after them.", "values": {"sites": {"Sc": {"Vzz_1e21_V_per_m2": -2.52, "asymmetry": 0.0, "isotope": "45Sc", "quadrupole_coupling_size_MHz": 13.4, "highest_NQR_line_MHz": 2.88}, "Ti": {"Vzz_1e21_V_per_m2": 0.61, "asymmetry": 0.0, "isotope": "49Ti", "quadrupole_coupling_size_MHz": 3.62, "highest_NQR_line_MHz": 0.777}, "Ir1": {"Vzz_1e21_V_per_m2": -6.23, "asymmetry": 0.0, "Vzz_axis": "along c", "isotope": "191Ir", "quadrupole_coupling_size_MHz": 123, "highest_NQR_line_MHz": 61.4}, "Ir2": {"Vzz_1e21_V_per_m2": 8.06, "asymmetry": 0.0, "Vzz_axis": "along c", "isotope": "191Ir", "quadrupole_coupling_size_MHz": 159, "highest_NQR_line_MHz": 79.5}}}, "structure": {"cell": {"a": 2.996, "c": 10.372}, "sites": [["Sc", "1a", 0, 0, 0], ["Ti", "2g", 0, 0, 0.3371], ["Ir", "1d", 0.5, 0.5, 0.5], ["Ir", "2h", 0.5, 0.5, 0.1879]], "relaxed_in": "r²SCAN", "starting_structure": "a calculated one from the Alexandria database"}, "ground_state": {"method": "r²SCAN", "program": "dft", "energy_above_hull_meV_per_atom": 19, "magnetic_order": "none"}, "notes_on_the_results": {"notes": ["By Löwdin's projections in the DFT code, Ir1's d orbitals hold 7.99 electrons, and dxy + dx²−y² − (dxz + dyz)/2 − dz² is −0.09, with z along the axis of Vzz; Ir2's d orbitals hold 8.04 electrons, and dxy + dx²−y² − (dxz + dyz)/2 − dz² is −0.15, with z along the axis of Vzz. These counts move charge from anions to cations, so they compare only between sites with like neighbours, and to about 0.03 electron. A positive imbalance makes Vzz more positive, but uneven p orbitals, which aren't counted, often outweigh it.", "The gradient at Ir1 and Ir2 is less sure than the known error says.", "At Sc and Ti, a coarser mesh of k-points may change the gradient by up to a quarter, or by 0.04 × 10²¹ V/m² where it is small."]}, "run_times": {"this_property": ["r²SCAN single point with electric field gradients (6 atoms, 4,332 k-points): 27 s on 4 vCPUs (Intel Xeon).", "r²SCAN single point with electric field gradients on a coarser k-mesh as a check (6 atoms, 1,936 k-points): 16 s on 4 vCPUs (Intel Xeon).", "r²SCAN single point (6 atoms, 972 k-points): 11 s on 4 vCPUs (AMD EPYC).", "Together these used 3.6 vCPU-minutes."]}}